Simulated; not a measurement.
{"formula": "Fe3Ga", "space_group": "Fm-3m", "property": "the elastic constants, and the bulk, shear and Young's moduli", "method": {"name": "small strains, starting from the crystal as relaxed in MS2", "program": "VASP 6.6.1", "run_in": "MS2", "as_run": ["VASP strained the relaxed crystal, in MS2."], "in_general": "The cell is strained slightly along each independent direction, its atoms are relaxed, and the elastic constants are read from the stresses, in the ground state's own method and magnetic order. The moduli are Hill's means for a dense polycrystal at 0 K. They say how a perfect crystal gives at first, and nothing of when it yields or breaks. Our DFT code, VASP or ABINIT gives the forces and stresses, and our own scripts fit the constants to them. Outside our DFT code they also relax the atoms, and they correct VASP's stress for its cutoff.", "caveats": ["In our tests on magnetic metals, MS2's runs in VASP on one structure settled in states up to 0.17 eV per atom apart.", "Fe–Ga crystals of this composition are usually body-centred cubic, and only partly ordered. This is their fully ordered form, in Fm-3m, with the same cubic axes."]}, "notes": ["VASP strained the relaxed crystal, in MS2."], "caution": "Some of these results are doubtful; see the notes after them.", "values": {"bulk_modulus_in_GPa": 164, "shear_modulus_in_GPa": 92, "Young's_modulus_in_GPa": 232}, "structure": {"cell": {"a": 5.703}, "sites": [["Fe", "4a", 0, 0, 0], ["Fe", "8c", 0.25, 0.25, 0.25], ["Ga", "4b", 0.5, 0.5, 0.5]], "relaxed_in": "MS2", "starting_structure": "a calculated one from the Materials Project"}, "notes_on_the_results": {"notes": ["Elastic constants in GPa (atoms relaxed under strains of about 2%): C₁₁ = 225, C₁₂ = 133, C₄₄ = 145.", "A polycrystal, by Hill's mean: bulk modulus 164 GPa, shear modulus 91.7 GPa, Young's modulus 232 GPa, Poisson's ratio 0.26. The crystal is so anisotropic that the mean is only a rough guide, since Reuss's and Voigt's bounds put the shear modulus between 78.0 and 105 GPa."]}, "run_times": {"this_calculation": ["The learned potential PET-OMat, finite-difference Hessian to precondition DFT's relaxation, 3 runs (4 atoms): 1 to 9 s each on 4 vCPUs (Intel Xeon), summing to 19 s.", "VASP, MS2 relaxation in a fixed cell for the elastic constants, 2 runs (4 atoms, 18×18×18 k-mesh, spin-polarised, 3 steps): 36 to 43 min each on 32 vCPUs (AMD EPYC).", "VASP, MS2 relaxation in a fixed cell for the elastic constants (4 atoms, 18×18×18 k-mesh, spin-polarised, 1 step): 12 min on 16 vCPUs (AMD EPYC).", "Together these used 46 vCPU-hours."]}}